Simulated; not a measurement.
{"formula": "SrLa2Se4", "space_group": "Fd-3m", "property": "spin–orbit splittings at the band edges", "method": {"name": "r²SCAN with spin–orbit coupling", "program": "dft", "known_error": "In our tests on 11 semiconductors with no atom heavier than tellurium, r²SCAN's split-off energies were typically 5% under the measured ones (in Carrier and Wei, arXiv:cond-mat/0403409), while its gaps are usually too narrow, and its spin splittings have had only one test against measurement (Sakano et al., arXiv:1205.3005)."}, "notes": ["The bands, and so the gap, were made self-consistent with spin–orbit coupling, with no atom moved.", "The crystal has an inversion, which with time reversal keeps every level twofold, so no band's spins are split.", "The remaining notes are on the crystal's structure and ground state.", "The gap in r²SCAN+rVV10 is typically 20 to 30% too narrow, by our tests."], "caution": "The crystal's structure or ground state is in some doubt; see the notes after the results.", "structure": {"origin_choice": 2, "cell": {"a": 12.594}, "sites": [["Sr", "8a", 0.125, 0.125, 0.125], ["La", "16d", 0.5, 0.5, 0.5], ["Se", "32e", 0.2615, 0.2615, 0.2615]], "relaxed_in": "r²SCAN+rVV10", "starting_structure": "a guess, made by putting other elements into a known structure and scaling its cell"}, "values": {"r²SCAN_gap_without_the_coupling_eV": 2.68, "r²SCAN_gap_with_the_coupling_eV": 2.65, "valence_top_at": "X", "conduction_bottom_at": "Γ", "valence_spin_splitting_meV": 0, "valence_spin_splitting_coefficient_α_eV_Å": 0, "conduction_spin_splitting_meV": 0, "conduction_spin_splitting_coefficient_α_eV_Å": 0}, "ground_state": {"method": "r²SCAN+rVV10", "program": "dft", "energy_above_hull_meV_per_atom": 153, "magnetic_order": "none"}, "notes_on_the_results": {"notes": ["Without the coupling, neither edge is a threefold level that lies clear of the other bands, so no split-off energy is given.", "The remaining notes are on the crystal's structure and ground state.", "The crystal lies 153 meV per atom above another structure of this formula, one from the Materials Project in space group I-42d."]}, "run_times": {"this_property": ["r²SCAN single point, 2 runs (14 atoms): 8 s (3×3×3 k-mesh) and 15 s (5×5×5 k-mesh) on 4 vCPUs (AMD EPYC).", "r²SCAN single point with band energies, 2 runs (14 atoms, 3×3×3 k-mesh): 9 s (bands at 10 k-points) and 30 s (bands at 22 k-points) on 4 vCPUs (AMD EPYC).", "r²SCAN+SOC single point with band energies (14 atoms, 3×3×3 k-mesh, with a search for the band edges over many further k-points): 14 s on 16 vCPUs (AMD EPYC).", "Together these used 7.9 vCPU-minutes."]}}